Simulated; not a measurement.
{"series": "Exchange of hydroxide, oxide or water for C₂H₄O₂, to give Zr(IV) with 1 × acetate, at a net charge of q", "what_changes": "the net charge q, by protons", "about": "These values are gathered from the members' own records, and the series may have further members that aren't given here. A pair of members is compared in the methods that have both. The methods disagree on it if two put it in opposite orders, each by more than any stated margin, and it's otherwise too close to tell if one is within that margin. Signs are counted likewise. A percentage is null where the mean size is within the margin. Agreement between methods doesn't show that they're right.", "quantities": [{"quantity": "log₁₀ K of exchange, with 12 outer waters", "methods_and_checks": ["Single points in def2-TZVPD and SMD water, with any CCSD(T) in a local approximation (DLPNO) and near its basis limit, on B3LYP-D4's structures and vibrations of the lowest forms that a learned potential proposed, at 25 °C. Any CCSD(T) has ωB97M-V's outer waters. All methods share their arrangements, which scatter by about 6 kJ/mol a solute, so small differences between members may be chance. We found too few measured constants of this sort to check it. As a rough guide, this is the check of our binding constants. Against 553 binding constants that were measured, or follow from measured constants, ωB97M-V's values with 12 outer waters were 2.5 powers of ten off on average (50% of their mean size), with a mean error of +1.8."], "members": [{"member": "q = +2", "note": "[Zr(OH)₂(H₂O)₆]²⁺ + C₂H₄O₂ ⇌ [Zr(C₂H₃O₂)(OH)(H₂O)₅]²⁺ + 2 H₂O.", "ωB97M-V": 3.3, "PBE0-D3(BJ)": 4.6, "r²SCAN-D4": 3.2, "CCSD(T)": 3.5}, {"member": "q = 0", "note": "[Zr(OH)₄(H₂O)₂] + C₂H₄O₂ ⇌ [Zr(C₂H₃O₂)(OH)₃(H₂O)₂] + H₂O.", "ωB97M-V": 4.7, "PBE0-D3(BJ)": 4.6, "r²SCAN-D4": 3.7, "CCSD(T)": 4.5}], "agreement": {"margin": 0.5, "all methods": {"on_each_member's_sign": {"agree": 2, "disagree": 0}, "on_each_pair's_order": {"agree": 0, "disagree": 0, "too_close_to_tell": 1}}, "PBE0-D3(BJ) against ωB97M-V": {"on_each_member's_sign": {"agree": 2, "disagree": 0}, "on_each_pair's_order": {"agree": 0, "disagree": 0, "too_close_to_tell": 1}, "mean_difference": 0.6, "mean_absolute_difference_as_percent_of_the_mean_size": 17.5, "mean_absolute_difference_in_changes_between_members_as_percent_of_their_mean_size": 100.0}, "r²SCAN-D4 against ωB97M-V": {"on_each_member's_sign": {"agree": 2, "disagree": 0}, "on_each_pair's_order": {"agree": 0, "disagree": 0, "too_close_to_tell": 1}, "mean_difference": -0.55, "mean_absolute_difference_as_percent_of_the_mean_size": 13.7, "mean_absolute_difference_in_changes_between_members_as_percent_of_their_mean_size": 64.3}, "CCSD(T) against ωB97M-V": {"on_each_member's_sign": {"agree": 2, "disagree": 0}, "on_each_pair's_order": {"agree": 1, "disagree": 0}, "mean_difference": 0.0, "mean_absolute_difference_as_percent_of_the_mean_size": 5.0, "mean_absolute_difference_in_changes_between_members_as_percent_of_their_mean_size": 28.6}}}, {"quantity": "log₁₀ K of exchange, with no outer waters", "methods_and_checks": ["Single points in def2-TZVPD and SMD water, with any CCSD(T) in a local approximation (DLPNO) and near its basis limit, on B3LYP-D4's structures and vibrations of the lowest forms that a learned potential proposed, at 25 °C. Each species' form was chosen by ωB97M-V, allowing for outer waters, and so needn't be its lowest without them, or in another method. We found too few measured constants of this sort to check it. As a rough guide, this is the check of our binding constants. Against 553 binding constants that were measured, or follow from measured constants, ωB97M-V's values with no outer waters were 9.3 powers of ten off on average (185% of their mean size), with a mean error of +9.3."], "members": [{"member": "q = +2", "note": "[Zr(OH)₂(H₂O)₆]²⁺ + C₂H₄O₂ ⇌ [Zr(C₂H₃O₂)(OH)(H₂O)₅]²⁺ + 2 H₂O.", "ωB97M-V": 5.0, "PBE0-D3(BJ)": 5.1, "r²SCAN-D4": 4.5, "LC-ωPBE-D3(BJ)": 5.8, "CCSD(T)": 5.2}, {"member": "q = 0", "note": "[Zr(OH)₄(H₂O)₂] + C₂H₄O₂ ⇌ [Zr(C₂H₃O₂)(OH)₃(H₂O)₂] + H₂O.", "ωB97M-V": 4.7, "PBE0-D3(BJ)": 5.5, "r²SCAN-D4": 5.4, "LC-ωPBE-D3(BJ)": 5.2, "CCSD(T)": 4.6}], "agreement": {"margin": 0.5, "all methods": {"on_each_member's_sign": {"agree": 2, "disagree": 0}, "on_each_pair's_order": {"agree": 0, "disagree": 1}}, "PBE0-D3(BJ) against ωB97M-V": {"on_each_member's_sign": {"agree": 2, "disagree": 0}, "on_each_pair's_order": {"agree": 0, "disagree": 0, "too_close_to_tell": 1}, "mean_difference": 0.45, "mean_absolute_difference_as_percent_of_the_mean_size": 9.3, "mean_absolute_difference_in_changes_between_members_as_percent_of_their_mean_size": null}, "r²SCAN-D4 against ωB97M-V": {"on_each_member's_sign": {"agree": 2, "disagree": 0}, "on_each_pair's_order": {"agree": 0, "disagree": 0, "too_close_to_tell": 1}, "mean_difference": 0.1, "mean_absolute_difference_as_percent_of_the_mean_size": 12.4, "mean_absolute_difference_in_changes_between_members_as_percent_of_their_mean_size": null}, "LC-ωPBE-D3(BJ) against ωB97M-V": {"on_each_member's_sign": {"agree": 2, "disagree": 0}, "on_each_pair's_order": {"agree": 0, "disagree": 0, "too_close_to_tell": 1}, "mean_difference": 0.65, "mean_absolute_difference_as_percent_of_the_mean_size": 13.4, "mean_absolute_difference_in_changes_between_members_as_percent_of_their_mean_size": null}, "CCSD(T) against ωB97M-V": {"on_each_member's_sign": {"agree": 2, "disagree": 0}, "on_each_pair's_order": {"agree": 0, "disagree": 0, "too_close_to_tell": 1}, "mean_difference": 0.05, "mean_absolute_difference_as_percent_of_the_mean_size": 3.1, "mean_absolute_difference_in_changes_between_members_as_percent_of_their_mean_size": null}}}, {"quantity": "the product's shortest bond from the centre to that ligand, in Å", "methods_and_checks": ["B3LYP-D4 in C-PCM water, with no outer waters. Each species' form was chosen by ωB97M-V, allowing for outer waters, and so needn't be its lowest without them, or in another method."], "members": [{"member": "q = +2", "note": "In [Zr(C₂H₃O₂)(OH)(H₂O)₅]²⁺.", "B3LYP-D4": 2.225}, {"member": "q = 0", "note": "In [Zr(C₂H₃O₂)(OH)₃(H₂O)₂].", "B3LYP-D4": 2.159}]}]}